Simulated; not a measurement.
{"formula": "BiVO4", "space_group": "I4_1/amd", "property": "the elastic constants, and the bulk, shear and Young's moduli", "method": {"name": "small strains, starting from the crystal as relaxed in vdW-DF2", "program": "VASP 6.6.1", "run_in": "vdW-DF2", "as_run": ["VASP strained the relaxed crystal, in vdW-DF2."], "in_general": "The cell is strained slightly along each independent direction, its atoms are relaxed, and the elastic constants are read from the stresses, in the ground state's own method and magnetic order. The moduli are Hill's means for a dense polycrystal at 0 K. They say how a perfect crystal gives at first, and nothing of when it yields or breaks. Our DFT code, VASP or ABINIT gives the forces and stresses, and our own scripts fit the constants to them. Outside our DFT code they also relax the atoms, and they correct VASP's stress for its cutoff."}, "notes": ["VASP strained the relaxed crystal, in vdW-DF2."], "caution": "Some of these results are doubtful; see the notes after them.", "structure": {"origin_choice": 2, "cell": {"a": 7.476, "c": 6.624}, "sites": [["Bi", "4a", 0, 0.75, 0.125], ["V", "4b", 0, 0.25, 0.375], ["O", "16h", 0, 0.0691, 0.2077]], "relaxed_in": "vdW-DF2", "starting_structure": "a measured one from the Crystallography Open Database"}, "values": {"bulk_modulus_in_GPa": 104, "shear_modulus_in_GPa": 33, "Young's_modulus_in_GPa": 90}, "notes_on_the_results": {"notes": ["Elastic constants in GPa (atoms relaxed under strains of about 1%, x along a and y in the plane of a and b): C₁₁ = 176, C₁₂ = 35.2, C₁₃ = 75.9, C₃₃ = 231, C₄₄ = 32.9, C₆₆ = 9.2.", "A polycrystal, by Hill's mean: bulk modulus 104 GPa, shear modulus 33.1 GPa, Young's modulus 89.8 GPa, Poisson's ratio 0.36. The crystal is so anisotropic that the mean is only a rough guide, since Reuss's and Voigt's bounds put the shear modulus between 24.9 and 41.4 GPa."]}, "run_times": {"this_calculation": ["The learned potential PET-OMat, finite-difference Hessian to precondition DFT's relaxation, 4 runs (12 atoms): 9 to 10 s each on 4 vCPUs (AMD EPYC), summing to 39 s.", "VASP, vdW-DF2 relaxation in a fixed cell for the elastic constants, 4 runs (12 atoms, 5×5×5 k-mesh): from 3.5 min (3 steps) to 16 min (6 steps) on 16 vCPUs (AMD EPYC), summing to 33 min.", "Together these used 8.9 vCPU-hours."]}}